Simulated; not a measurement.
{"formula": "Sc2NiIr", "space_group": "P4/mmm", "property": "Mössbauer parameters", "of": {"nucleus": "193Ir"}, "method": {"name": "r²SCAN", "program": "dft", "known_error": "These runs use's own PAW data, which differ from the ground state's."}, "notes": ["Spin–orbit coupling is left out, which can move the gradients at and beside Ir. In our tests it moved some heavy elements' by next to nothing, and Bi's in Bi₂Se₃ by over half."], "values": {"sites": {"Ir": {"isomer_shift_mm_per_s": 1.93, "quadrupole_splitting_mm_per_s": -1.15, "Vzz_1e21_V_per_m2": -7.48, "asymmetry": 0, "Vzz_axis": "along c"}}}, "structure": {"cell": {"a": 4.525, "c": 3.161}, "sites": [["Sc", "2e", 0, 0.5, 0.5], ["Ni", "1a", 0, 0, 0], ["Ir", "1c", 0.5, 0.5, 0]], "relaxed_in": "r²SCAN", "starting_structure": "a calculated one from the Open Quantum Materials Database"}, "ground_state": {"method": "r²SCAN", "program": "dft", "energy_above_hull_meV_per_atom": 16, "magnetic_order": "none"}, "notes_on_the_results": {"notes": ["The parameters are for atoms at rest. Velocities are for the γ ray of 73 keV. The splitting has the sign of eQVzz, for the ground level's tabulated quadrupole moment Q of +751 mb (Stone, IAEA, INDC(NDS)-0833, 2021).", "By Löwdin's projections in the DFT code, Ir's d orbitals hold 8.15 electrons, and dxy + dx²−y² − (dxz + dyz)/2 − dz² is +0.04, with z along the axis of Vzz. These counts move charge from anions to cations, so they compare only between sites with like neighbours, and to about 0.03 electron. A positive imbalance makes Vzz more positive, but uneven p orbitals, which aren't counted, often outweigh it.", "The isomer shift is against Ir metal, from the density at the nucleus by a straight line that is fitted to the measured shifts of 7 sites. So few sites make the known error itself unsure, and five of them are complex ions, which we calculated in salts of our own choice.", "The remaining notes are on the crystal's structure and ground state.", "The crystal lies 16 meV per atom above another structure of this formula, one from the Materials Project in space group Fm-3m."]}, "run_times": {"this_property": ["r²SCAN single point with electric field gradients (4 atoms, 15,876 k-points): 3.0 min on 4 vCPUs (Intel Xeon).", "r²SCAN single point with electric field gradients on a coarser k-mesh as a check (4 atoms, 5,832 k-points): 56 s on 4 vCPUs (Intel Xeon).", "r²SCAN single point (4 atoms, 3,328 k-points): 25 s on 4 vCPUs (AMD EPYC).", "Together these used 17 vCPU-minutes."]}}